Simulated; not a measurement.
{"reaction": "Rh(hfac)(CO)2 + NH3 → Rh(NH2)(CO)2 + Hhfac", "what": "Exchange of hfac in dicarbonyl(hexafluoroacetylacetonato)rhodium with NH3, in the gas", "ligands": {"hfac": "hexafluoroacetylacetonato", "CO": "carbonyl", "NH2": "amido"}, "about": "Each species is calculated as one uncharged molecule in vacuum, in its lowest form found, whatever its form in a real solid, liquid or vapour. Molecules are chosen to fill series, and some have never been made.", "series": ["Exchange of X in Rh(CO)2X with NH3, in the gas"], "method": {"program": "The DFT code, in Gaussian basis sets, with all electrons and scalar relativity (X2C).", "structures": "Shapes, conformers and spins were searched with the learned potential OrbMol-v2. The lowest few of each spin were then relaxed in PBE0-D3(BJ), which also gave the harmonic vibrations. That used x2c-TZVPPall on C and H, and the energies' basis on other atoms.", "energies": "Single points on those structures, each with a search for lower electronic states, in x2c-TZVPPall (quadruple zeta from K on) with added diffuse functions, and with no counterpoise correction. Open shells are unrestricted, and so is a singlet where that lowers it. Each species has the spin that is lowest in ωB97M-V, which is the main method. ωB97M(2) is a double hybrid. Its second-order term can fail badly for a partly filled d shell, above all in the first row.", "CCSD(T)": "On restricted Hartree–Fock orbitals, in x2c-TZVPPall, plus MP2's change on going to x2c-QZVPPall with added diffuse functions. Hf to Hg instead have cc-pwCVTZ-PP and cc-pwCVQZ-PP, with core potentials. The valence is correlated, with any shells just under it, and the rest is frozen. It isn't extrapolated to a complete basis.", "thermal_terms": "An ideal gas at 1 bar, of rigid rotors with PBE0-D3(BJ)'s unscaled harmonic vibrations. The entropy of modes under about 100 cm⁻¹ is damped by Grimme's formula. Only one conformer counts, so entropies and free energies of floppy molecules are rough. All the methods share these terms, and the spin–orbit shift.", "charges_and_bond_orders": "Intrinsic charges and spin populations come from the DFT code's own form of intrinsic atomic orbitals, and bond orders are Wiberg–Mayer indices in similar orbitals.", "spin_orbit_coupling": "Its shift is that of self-consistent two-component PBE0, in a triple-zeta basis with spin–orbit core potentials on heavy atoms. A light degenerate radical has its first-order lowering instead, and a free F, Cl or Br atom has its hydride's shift plus that lowering (an atom's from the DFT code's built-in PBE atom)."}, "check_against_measurements": "This reaction counts as unchecked, as the check had too few cases like it. On 30 measured exchange enthalpies (nearly all the mean, per ligand, of replacing all of a centre's halides, methyls or hydrides with HF or water), ωB97M-V is off by a mean of 5 kJ/mol (11%), and passes the marks that were set beforehand.", "check_of_the_search": "Of 139 random reactions that were searched again, with 2.5 times the effort and other random starts, 0 of 263 species and 2 of 32 saddles came out over 4 kJ/mol lower. The largest fall in a barrier was 41 kJ/mol (13%). The reaction enthalpies moved by a mean of 0.1 kJ/mol (0.04%). That leaves out 1 whose repeat hadn't ended.", "products_less_reactants": {"enthalpy_at_298_K_kJ_per_mol": {"ωB97M-V": 174.1, "PBE0-D3(BJ)": 158.6, "r²SCAN-D4": 160.8, "ωB97M(2)": 175.4, "CCSD(T)": 170.1}, "agreement": "The 5 values agree on its sign. They span 17 kJ/mol, or 10% of ωB97M-V's.", "its_parts_kJ_per_mol": {"ωB97M-V electronic energy": 176.3, "spin–orbit shift": -0.1, "PBE0-D3(BJ) zero-point energy": 1.7, "heating to 298 K": -3.9}, "PBE0-D3(BJ)_entropy_at_298_K_J_per_mol_K": 56, "ωB97M-V_Gibbs_energy_at_1_bar_kJ_per_mol": {"298 K": 157, "500 K": 144, "700 K": 131}, "D3(BJ)_dispersion's_part_of_PBE0's_value_kJ_per_mol": 7.0}, "barrier": {"path": "One step, in the reactant's spin, in which one molecule of the co-reactant binds to the centre, and passes a hydrogen to the leaving ligand's donor atom. No other mechanism was searched, and one may be faster. Any complex of the two reactants isn't calculated here. Where a Lewis acid meets a base such as NH3 or H2O, the barrier from their complex can be higher by 100 kJ/mol or more.", "no_result": "In 48 tries the learned potential OrbMol-v2 found no saddle point that joins these reactants and products. That doesn't show that there is none."}, "species": [{"species": "Rh(hfac)(CO)2", "name": "dicarbonyl(hexafluoroacetylacetonato)rhodium", "formula": "C7HF6O4Rh", "spin": "singlet", "spins_tried": ["singlet", "triplet"], "starts_relaxed": {"by the learned potential": 30, "by DFT, until clearly higher": 5}, "in_PBE0-D3(BJ)": {"bonds_to_the_centre": [{"ligand": "hfac", "count": 1, "binds": "by 2 of its 2 possible donor atoms", "distances_Å": {"Rh–O": [2.036, 2.036]}, "sum_of_those_bonds'_orders": 0.6, "ligand's_intrinsic_charge_e": -0.57}, {"ligand": "CO", "count": 2, "distances_Å": {"Rh–C": 1.841}, "bond_order": 1.02, "relaxed_force_constant_N_per_m": 329, "ligand's_intrinsic_charge_e": 0.04}], "angles_degrees": {"C–Rh–C": [89], "C–Rh–O": [91, 180], "O–Rh–O": [89]}, "centre's_charge_e": {"intrinsic": 0.5, "Bader": 0.74}, "dipole_moment_D": 0.53, "highest_filled_level_eV": -7.58, "orbital_gap_eV": 4.64, "zero_point_energy_kJ_per_mol": 224.3, "entropy_at_298_K_J_per_mol_K": 555, "strongest_harmonic_infrared_bands_[cm⁻¹,km/mol]": [[1204, 490], [1243, 483], [1281, 441], [2137, 807], [2197, 750]], "atoms_Å": "Rh 0.000 0.000 0.000; F 0.792 -4.846 -2.098; C 0.132 -3.695 -2.230; F -1.172 -3.964 -2.213; F 0.436 -3.181 -3.420; C 0.477 -2.690 -1.120; O -0.146 -1.608 -1.240; C 1.396 -3.058 -0.145; C 1.756 -2.201 0.888; C 2.780 -2.684 1.926; F 3.209 -3.922 1.682; F 3.838 -1.876 1.934; F 2.237 -2.670 3.142; O 1.353 -1.035 1.114; H 1.843 -4.036 -0.192; C 0.132 1.455 1.120; O 0.215 2.350 1.812; C -1.224 0.937 -1.007; O -1.978 1.513 -1.628"}}, {"species": "NH3", "name": "ammonia", "formula": "H3N", "smiles": "N", "spin": "singlet"}, {"species": "Rh(NH2)(CO)2", "name": "amidodicarbonylrhodium", "formula": "C2H2NO2Rh", "spin": "singlet", "spins_tried": ["singlet", "triplet"], "starts_relaxed": {"by the learned potential": 30, "by DFT, until clearly higher": 10}, "in_PBE0-D3(BJ)": {"bonds_to_the_centre": [{"ligand": "NH2", "count": 1, "distances_Å": {"Rh–N": 1.913}, "bond_order": 0.77, "relaxed_force_constant_N_per_m": 336, "ligand's_intrinsic_charge_e": -0.37}, {"ligand": "CO", "count": 1, "distances_Å": {"Rh–C": 1.864}, "bond_order": 0.95, "relaxed_force_constant_N_per_m": 261, "ligand's_intrinsic_charge_e": -0.06}, {"ligand": "CO", "count": 1, "distances_Å": {"Rh–C": 1.802}, "bond_order": 1.15, "relaxed_force_constant_N_per_m": 377, "ligand's_intrinsic_charge_e": 0.0}], "angles_degrees": {"C–Rh–C": [87], "C–Rh–N": [117, 156]}, "centre's_charge_e": {"intrinsic": 0.44, "Bader": 0.58}, "dipole_moment_D": 1.39, "highest_filled_level_eV": -6.97, "orbital_gap_eV": 4.74, "zero_point_energy_kJ_per_mol": 111.6, "entropy_at_298_K_J_per_mol_K": 357, "strongest_harmonic_infrared_bands_[cm⁻¹,km/mol]": [[539, 30], [637, 65], [693, 53], [2097, 1029], [2166, 556]], "atoms_Å": "Rh 0.000 0.000 0.000; N 0.375 -0.938 -1.624; H 0.555 -1.933 -1.669; H 0.795 -0.507 -2.438; C -1.063 0.860 1.266; O -1.723 1.383 2.032; C 1.394 0.352 1.086; O 2.290 0.566 1.759"}}, {"species": "Hhfac", "name": "hexafluoroacetylacetone (enol)", "formula": "C5H2F6O2", "smiles": "O=C(/C=C(\\O)C(F)(F)F)C(F)(F)F", "spin": "singlet"}], "run_times": ["search over shapes, conformers and spins, with the learned potential OrbMol-v2, 4 runs (4 to 19 atoms): 11 to 195 s each on 4 vCPUs (AMD EPYC, Intel Xeon).", "PBE0-D3(BJ) relaxations and vibrations, in the DFT code (19 atoms): 836 s on 16 vCPUs (AMD EPYC).", "single points in four functionals, with PBE0's charges and bond orders, in the DFT code (19 atoms): 452 s on 16 vCPUs (AMD EPYC).", "PBE0-D3(BJ) relaxations and vibrations, in the DFT code, 2 runs (4 to 8 atoms): 7 to 1,640 s each on 4 vCPUs (AMD EPYC).", "single points in four functionals, with PBE0's charges and bond orders, in the DFT code, 2 runs (4 to 8 atoms): 15 to 110 s each on 4 vCPUs (AMD EPYC).", "PBE0-D3(BJ) relaxations and vibrations, in the DFT code (15 atoms): 81 s on 8 vCPUs (AMD EPYC).", "single points in four functionals, with PBE0's charges and bond orders, in the DFT code (15 atoms): 58 s on 8 vCPUs (AMD EPYC).", "PBE0 single points without and with spin–orbit coupling, in the DFT code, 2 runs (15 to 19 atoms): 8 to 35 s each on 8 vCPUs (AMD EPYC).", "CCSD(T) in a triple-zeta basis, and MP2 in a quadruple-zeta one, in the DFT code (19 atoms): 59 s on one H200.", "PBE0 single points without and with spin–orbit coupling, in the DFT code, 2 runs (4 to 8 atoms): 3 to 9 s each on 4 vCPUs (AMD EPYC).", "CCSD(T) in a triple-zeta basis, and MP2 in a quadruple-zeta one, in the DFT code (4 atoms): 3 s on 4 vCPUs (AMD EPYC).", "CCSD(T) in a triple-zeta basis, and MP2 in a quadruple-zeta one, in the DFT code, 2 runs (8 to 15 atoms): 34 to 618 s each on 16 vCPUs (AMD EPYC).", "search for the saddle point, with the learned potential OrbMol-v2 (23 atoms): 872 s on 4 vCPUs (AMD EPYC)."]}